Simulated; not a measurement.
{"formula": "C11H11ClFeSi", "space_group": "Cc", "property": "relaxed structure and formation energy", "method": {"name": "r²SCAN+rVV10", "program": "dft", "known_error": "On molecular and organic crystals with hydrogen in our tests, none with a Hubbard U, it put 14 formation energies 0.1 eV per atom below their measured enthalpies, and made volumes 5% too small, on average. Its competing phases and elements may have used any of our builds. Put on one zero, their energies agreed within 0.13 meV per atom in nine of ten, but about one magnetic run in fifty ended in another state."}, "notes": ["The hull is built from a list of measured and predicted phases of these elements, in the same method. Most of those were relaxed by a learned potential and then loosely by DFT, which in a few left the potential's cell as it was.", "In our tests the cohesive energies of 22 transition metals missed by 0.4 eV per atom on average, and a compound carries its elements' errors in proportion.", "The formation energy leaves out zero-point energy, which matters with so much hydrogen.", "The cohesive energy is relative to free atoms, and not to free molecules.", "An organic compound can lie far above the hull and still keep, since its bonds change only over high barriers.", "The groups are judged by their atoms' distances, and leave out bonds to metals.", "A label such as C1 counts that element's sites, in the structure's order.", "Our list of phases has no other structure of this formula, so none was compared.", "In a crystal of molecules, the gap in r²SCAN+rVV10 was typically 35 to 45% narrower than by G₀W₀ in our tests."], "values": {"formation_energy_eV_per_atom": -0.049, "energy_above_hull_meV_per_atom": 192, "cohesive_energy_eV_per_atom": 4.91, "band_gap_eV": 3.2, "gap_is_direct": false, "least_direct_gap_eV": 3.21, "density_g_per_cm3": 1.7, "volume_Å3_per_atom": 10.24, "magnetic_order": "none", "covalent_groups_of_non_metals_per_formula_unit": {"C11H11ClSi": 1}, "dimensions_of_bonding": 0, "is_polar": true, "nearest_neighbours_Å": {"C–H": 1.08, "C–C": 1.42, "Si–C": 1.84, "Fe–C": 2.0, "Si–Cl": 2.08}, "neighbours": {"Fe": "10 C at 2.00 to 2.07 Å and 1 Si at 2.64 Å", "Si": "3 C (1 at 1.84 and 2 at 1.87 Å), 1 Cl at 2.08 Å and 1 Fe at 2.64 Å [SiC₃Cl tetrahedron, angles 98 to 116°]", "C1, C2, C4, C5, C8, C9, C10 and C11": "1 H at 1.08 Å, 2 C at 1.42 to 1.45 Å (C–C–C 108 to 109°) and 1 Fe at 2.01 to 2.07 Å", "C3 and C6": "2 C at 1.45 Å (105 to 106° apart), 1 Si at 1.87 Å and 1 Fe at 2.00 Å", "C7": "3 H at 1.09 Å and 1 Si at 1.84 Å", "H1, H2, H3, H4, H5, H6, H7, H8, H9, H10 and H11": "1 C at 1.08 to 1.09 Å", "Cl": "1 Si at 2.08 Å"}, "lowest_mixture_of_other_formulas": [{"formula": "CH4", "space_group": "I-43m", "share_of_atoms": 0.5, "formation_energy_eV_per_atom": -0.258, "structure_is_from": "the Materials Project"}, {"formula": "C", "share_of_atoms": 0.313}, {"formula": "SiCH2Cl2", "space_group": "P-1", "share_of_atoms": 0.12, "formation_energy_eV_per_atom": -0.797}, {"formula": "Fe3Si", "space_group": "Pm-3n", "share_of_atoms": 0.053, "formation_energy_eV_per_atom": -0.229, "structure_is_from": "our own calculations"}, {"formula": "SiC", "space_group": "P6_3mc", "share_of_atoms": 0.013, "formation_energy_eV_per_atom": -0.324, "structure_is_from": "the Materials Project"}], "energy_above_that_mixture_meV_per_atom": 192}, "structure": {"cell": {"a": 13.299, "b": 10.028, "c": 7.707, "beta": 95.12}, "sites": [["Fe", "4a", 0.001, 0.2278, -0.0017], ["Si", "4a", 0.1769, 0.2133, 0.8642], ["C", "4a", 0.0112, 0.0399, 0.911], ["C", "4a", 0.0154, 0.2783, 0.2582], ["C", "4a", 0.0523, 0.1348, 0.7948], ["C", "4a", 0.0645, 0.4089, 0.0338], ["C", "4a", 0.1062, 0.2234, 0.203], ["C", "4a", 0.1387, 0.3029, 0.0612], ["C", "4a", 0.2298, 0.318, 0.6985], ["C", "4a", 0.3814, 0.3173, 0.3184], ["C", "4a", 0.4075, 0.4304, 0.4254], ["C", "4a", 0.4691, 0.2773, 0.2379], ["C", "4a", 0.4895, 0.1073, 0.6539], ["H", "4a", 0.054, 0.0358, 0.485], ["H", "4a", 0.0633, 0.484, 0.933], ["H", "4a", 0.1421, 0.1323, 0.2512], ["H", "4a", 0.2371, 0.2603, 0.58], ["H", "4a", 0.181, 0.4038, 0.6658], ["H", "4a", 0.3045, 0.3553, 0.7451], ["H", "4a", 0.3083, 0.2701, 0.2998], ["H", "4a", 0.3582, 0.4837, 0.5053], ["H", "4a", 0.4245, 0.0444, 0.6649], ["H", "4a", 0.4738, 0.1908, 0.1552], ["H", "4a", 0.4729, 0.2608, 0.8598], ["Cl", "4a", 0.2779, 0.0621, 0.944]], "relaxed_in": "r²SCAN+rVV10", "before_relaxation": {"source": "a measured one from the Crystallography Open Database", "space_group": "Cc", "cell": {"a": 13.415, "b": 10.214, "c": 7.863, "beta": 95.3}, "sites": [["Fe", "4a", 0, 0.2261, 0], ["Si", "4a", 0.1742, 0.2138, 0.8654], ["C", "4a", 0.0122, 0.0403, 0.9159], ["C", "4a", 0.0167, 0.2804, 0.255], ["C", "4a", 0.0516, 0.1325, 0.8003], ["C", "4a", 0.0629, 0.405, 0.0301], ["C", "4a", 0.1066, 0.2259, 0.2001], ["C", "4a", 0.1365, 0.3022, 0.0579], ["C", "4a", 0.2222, 0.317, 0.6978], ["C", "4a", 0.3815, 0.3262, 0.3242], ["C", "4a", 0.4088, 0.4332, 0.4309], ["C", "4a", 0.4669, 0.2832, 0.2443], ["C", "4a", 0.4896, 0.1089, 0.651], ["H", "4a", 0.0519, 0.0305, 0.4785], ["H", "4a", 0.0624, 0.4741, 0.9398], ["H", "4a", 0.1421, 0.1467, 0.2498], ["H", "4a", 0.1774, 0.3099, 0.5925], ["H", "4a", 0.2252, 0.4084, 0.7358], ["H", "4a", 0.2894, 0.2875, 0.6763], ["H", "4a", 0.3142, 0.2834, 0.3122], ["H", "4a", 0.3645, 0.4806, 0.5059], ["H", "4a", 0.4287, 0.0533, 0.6574], ["H", "4a", 0.4685, 0.208, 0.1631], ["H", "4a", 0.4779, 0.2555, 0.8471], ["Cl", "4a", 0.2769, 0.069, 0.9429]]}}, "measured": ["The calculation began from the structure of COD 2205071 (Chan et al., Acta Crystallographica E, 2005, doi:10.1107/S1600536805001352)."], "notes_on_the_results": {"notes": ["DFT reaches this structure both by itself and after a learned potential has taken the relaxation's first steps. No distortion of lower symmetry was looked for, except any that an order of spins or orbitals brings, so the crystal may be unstable against one.", "Through its 10 C, Fe shares an edge with 1 Si. Through its 3 C and 1 Cl, Si shares an edge with 1 Fe.", "The strongest bonds, judged by their lengths, form separate FeSiC₁₁H₁₁Cl groups, and the shortest contact between those is H–H at 2.38 Å. Between atoms other than H it is C–C at 3.39 Å.", "The formation energy is relative to ferromagnetic bcc Fe, diamond Si, graphite, H₂ molecules and Cl₂ molecules.", "The Fe₃Si in the mixture lies 10 meV per atom below a measured form, which is in space group Fm-3m (COD 9015475).", "No moments survive from a start with parallel spins.", "The band gap is indirect, from the zone-boundary point k = (1, 0, 0) to Γ. The least direct gap lies at a point near k = (0, 0.21, 0). Here k is in the reciprocal axes of the conventional cell."]}, "run_times": {"relaxation_and_ground_state": ["The learned potential PET-OMat, first guess at the structure, which DFT may not use (50 atoms): 41 s on 4 vCPUs (AMD EPYC).", "r²SCAN+rVV10 single point, 2 runs (50 atoms, spin-polarised): 38 s (18 k-points) and 50 s (24 k-points) on 16 vCPUs (Intel Xeon).", "r²SCAN+rVV10 relaxation, 4 runs (50 atoms): from 29 s (24 k-points, 2 steps) to 57 s (18 k-points, 12 steps) on 16 vCPUs (Intel Xeon), summing to 2.7 min.", "r²SCAN+rVV10 single point with band energies, 2 runs (50 atoms, 24 k-points): 25 s (bands at 29 k-points) and 48 s (bands at 65 k-points) on 16 vCPUs (Intel Xeon).", "Together these used 88 vCPU-minutes."]}}